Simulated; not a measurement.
{"formula": "C10H12Cl2N4O2Zn", "space_group": "P-1", "property": "relaxed structure and formation energy", "method": {"name": "r²SCAN+rVV10", "program": "dft", "known_error": "On molecular and organic crystals with hydrogen in our tests, none with a Hubbard U, it put 14 formation energies 0.1 eV per atom below their measured enthalpies, and made volumes 5% too small, on average. Its competing phases and elements may have used any of our builds. Put on one zero, their energies agreed within 0.13 meV per atom in nine of ten, but about one magnetic run in fifty ended in another state."}, "notes": ["The hull is built from a list of measured and predicted phases of these elements, in the same method. Most of those were relaxed by a learned potential and then loosely by DFT, which in a few left the potential's cell as it was.", "The formation energy leaves out zero-point energy, which matters with so much hydrogen, and in our tests those of compounds rich in N–H bonds lay 0.06 to 0.19 eV per atom below their measured enthalpies.", "The cohesive energy is relative to free atoms, and not to free molecules.", "An organic compound can lie far above the hull and still keep, since its bonds change only over high barriers.", "The groups are judged by their atoms' distances, and leave out bonds to metals.", "A label such as C1 counts that element's sites, in the structure's order.", "The formation energy is relative to hcp Zn, graphite, O₂ molecules, N₂ molecules, H₂ molecules and Cl₂ molecules.", "Our list of phases has no other structure of this formula, so none was compared.", "In a crystal of molecules, the gap in r²SCAN+rVV10 was typically 35 to 45% narrower than by G₀W₀ in our tests."], "structure": {"cell": {"a": 7.158, "b": 9.489, "c": 11.224, "alpha": 107.42, "beta": 107.78, "gamma": 103.19}, "sites": [["Zn", "2i", 0.0706, 0.3642, 0.3691], ["C", "2i", 0.0578, 0.3224, 0.9387], ["C", "2i", 0.0839, 0.2042, 0.9844], ["C", "2i", 0.1755, 0.0121, 0.3888], ["C", "2i", 0.1792, 0.375, 0.8743], ["C", "2i", 0.2313, 0.1372, 0.9649], ["C", "2i", 0.3063, 0.108, 0.3405], ["C", "2i", 0.3248, 0.3051, 0.8519], ["C", "2i", 0.3493, 0.1861, 0.8976], ["C", "2i", 0.4021, 0.4527, 0.294], ["C", "2i", 0.4554, 0.3472, 0.7791], ["O", "2i", 0.4164, 0.3145, 0.292], ["O", "2i", 0.4535, 0.738, 0.2647], ["N", "2i", 0.2748, 0.2383, 0.3395], ["N", "2i", 0.2839, 0.5114, 0.3428], ["N", "2i", 0.4484, 0.0596, 0.3043], ["N", "2i", 0.4756, 0.4883, 0.7651], ["H", "2i", -0.009, 0.1676, 0.0373], ["H", "2i", 0.0604, 0.6283, 0.0479], ["H", "2i", 0.0428, 0.0485, 0.3912], ["H", "2i", 0.1203, 0.8874, 0.3232], ["H", "2i", 0.1547, 0.4664, 0.8387], ["H", "2i", 0.257, 0.0478, 1.0025], ["H", "2i", 0.2708, 1.0281, 0.4919], ["H", "2i", 0.2896, 0.6172, 0.3379], ["H", "2i", 0.3919, 0.5552, 0.7951], ["H", "2i", 0.4654, 0.1351, 0.8835], ["H", "2i", 0.4557, 0.9527, 0.2998], ["H", "2i", 0.4521, 0.8737, 0.722], ["Cl", "2i", 0.0003, 0.33, 0.5392], ["Cl", "2i", 0.2333, 0.7479, 0.8212]], "relaxed_in": "r²SCAN+rVV10", "before_relaxation": {"source": "a measured one from the Crystallography Open Database", "space_group": "P-1", "cell": {"a": 7.186, "b": 9.528, "c": 11.373, "alpha": 106.48, "beta": 106.95, "gamma": 102.76}, "sites": [["Zn", "2i", 0.066, 0.3632, 0.3692], ["C", "2i", 0.0589, 0.321, 0.9363], ["C", "2i", 0.0882, 0.2053, 0.9847], ["C", "2i", 0.1742, 0.0117, 0.3876], ["C", "2i", 0.1798, 0.3742, 0.8727], ["C", "2i", 0.236, 0.14, 0.9657], ["C", "2i", 0.3064, 0.108, 0.341], ["C", "2i", 0.3283, 0.3065, 0.8534], ["C", "2i", 0.3556, 0.19, 0.901], ["C", "2i", 0.3976, 0.4509, 0.2936], ["C", "2i", 0.4592, 0.3489, 0.7799], ["O", "2i", 0.4127, 0.3125, 0.2899], ["O", "2i", 0.4512, 0.7361, 0.2639], ["N", "2i", 0.2725, 0.2374, 0.339], ["N", "2i", 0.2792, 0.5082, 0.3401], ["N", "2i", 0.4505, 0.0614, 0.3069], ["N", "2i", 0.4786, 0.4888, 0.7656], ["H", "2i", 0.0088, 0.1722, 0.0295], ["H", "2i", 0.0431, 0.6371, 0.0532], ["H", "2i", 0.0837, 0.0634, 0.4133], ["H", "2i", 0.094, 0.9128, 0.3174], ["H", "2i", 0.1627, 0.4538, 0.8432], ["H", "2i", 0.2547, 0.0619, 0.9969], ["H", "2i", 0.2596, 0.9966, 0.4623], ["H", "2i", 0.2901, 0.6043, 0.3582], ["H", "2i", 0.4093, 0.5428, 0.7954], ["H", "2i", 0.455, 0.1458, 0.8889], ["H", "2i", 0.465, 0.9753, 0.3104], ["H", "2i", 0.4707, 0.8826, 0.7186], ["Cl", "2i", 0.01, 0.3349, 0.544], ["Cl", "2i", 0.2277, 0.7461, 0.8147]]}}, "values": {"formation_energy_eV_per_atom": -0.314, "energy_above_hull_meV_per_atom": 219, "cohesive_energy_eV_per_atom": 4.65, "band_gap_eV": 3.23, "gap_is_direct": false, "least_direct_gap_eV": 3.26, "density_g_per_cm3": 1.83, "volume_Å3_per_atom": 10.46, "magnetic_order": "none", "covalent_groups_of_non_metals_per_formula_unit": {"C10H12N4O2": 1}, "dimensions_of_bonding": 0, "is_polar": false, "nearest_neighbours_Å": {"N–H": 1.01, "C–H": 1.08, "C–O": 1.23, "C–N": 1.28, "C–C": 1.39, "Zn–N": 1.98, "Zn–Cl": 2.21}, "neighbours": {"Zn": "2 N at 1.98 and 2.13 Å and 3 Cl (1 at 2.21, 1 at 2.27 and 1 at 2.99 Å)", "C1, C2, C4, C5 and C8": "1 H at 1.08 Å and 2 C at 1.39 to 1.40 Å (C–C–C 120 to 121°)", "C3": "3 H at 1.09 Å and 1 C at 1.49 Å", "C6": "2 N at 1.31 and 1.33 Å (124° apart) and 1 C at 1.49 Å", "C7": "3 C (2 at 1.40 and 1 at 1.48 Å)", "C9": "2 N at 1.28 and 1.37 Å and 1 O at 1.33 Å", "C10": "1 O at 1.23 Å, 1 N at 1.37 Å and 1 C at 1.48 Å", "O1": "1 C at 1.33 Å and 1 N at 1.44 Å (C–O–N 112°)", "O2": "1 C at 1.23 Å", "N1": "1 C at 1.31 Å, 1 O at 1.44 Å (C–N–O 108°) and 1 Zn at 2.13 Å", "N2": "1 H at 1.01 Å, 1 C at 1.28 Å and 1 Zn at 1.98 Å (C–N–Zn 116°)", "N3": "2 H at 1.01 Å (119° apart) and 1 C at 1.33 Å", "N4": "1 H at 1.02 Å and 2 C at 1.37 Å (C–N–C 124°)", "H1, H2, H3, H4, H5, H6, H7 and H10": "1 C at 1.08 to 1.09 Å", "H8 and H11": "1 N at 1.01 Å, facing 1 O at 1.95 to 1.98 Å (N–H···O 129 to 172°)", "H9 and H12": "1 N at 1.01 to 1.02 Å, facing 1 Cl at 2.35 to 2.47 Å (N–H···Cl 162 to 171°)", "Cl1": "2 Zn at 2.21 and 2.99 Å (94° apart)", "Cl2": "1 Zn at 2.27 Å"}, "shortest_distances_of_other_pairs_Å": {"Zn–C": 2.79, "Zn–O": 2.95, "Zn–Zn": 3.84}, "lowest_mixture_of_other_formulas": [{"formula": "NH4CH2O2N", "space_group": "Ibam", "share_of_atoms": 0.355, "formation_energy_eV_per_atom": -0.731, "structure_is_from": "the Materials Project"}, {"formula": "Zn(NH3)2Cl2", "space_group": "Ima2", "share_of_atoms": 0.355, "formation_energy_eV_per_atom": -0.771, "structure_is_by_analogy": true}, {"formula": "C", "share_of_atoms": 0.29}], "energy_above_that_mixture_meV_per_atom": 219}, "measured": ["Measured at 100 K: a = 7.186 Å, b = 9.528 Å, c = 11.373 Å, α = 106.48°, β = 106.95° and γ = 102.76° (Bolotin et al., Inorganic chemistry, 2014; COD 4341090). The relaxed volume is 3.8% smaller. In the measured cell, the relaxed fractional coordinates put every atom but H within 0.07 Å of its measured place, and every H within 0.36 Å. A measured place of H is often rough, above all where it was found with X-rays, which hardly see H and put it too near the atom that it is bonded to."], "notes_on_the_results": {"notes": ["DFT reaches this structure both by itself and after a learned potential has taken the relaxation's first steps. No distortion of lower symmetry was looked for, except any that an order of spins or orbitals brings, so the crystal may be unstable against one.", "Through its 3 Cl, Zn shares an edge with 1 Zn. That count leaves out C, O and N.", "The strongest bonds, judged by their lengths, form separate ZnC₁₀O₂N₄H₁₂Cl₂ groups, and the shortest contact between those is O–H at 1.95 Å. Between atoms other than H it is O–N at 2.96 Å.", "No moments survive from a start with parallel spins.", "The band gap is indirect, from the zone-boundary point k = (0.5, 0, 0) to the zone-boundary point k = (0, 0.5, 0). The least direct gap lies at a point near k = (0.33, 0.33, 0). Here k is in the reciprocal axes of the conventional cell."]}, "run_times": {"relaxation_and_ground_state": ["The learned potential PET-MAD, first guess at the structure, which DFT may not use (62 atoms): 75 s on 4 vCPUs (AMD EPYC).", "r²SCAN+rVV10 single point, 2 runs (62 atoms, 18 k-points, spin-polarised): 11 to 30 s each on 16 vCPUs.", "r²SCAN+rVV10 relaxation, 4 runs (62 atoms): from 9 s (18 k-points, 2 steps) to 63 s (18 k-points, 19 steps) on 16 vCPUs (AMD EPYC), summing to 1.9 min.", "r²SCAN+rVV10 single point with band energies, 2 runs (62 atoms, 18 k-points): 22 s (bands at 78 k-points) and 27 s (bands at 74 k-points) on 16 vCPUs (AMD EPYC).", "Together these used 59 vCPU-minutes."]}}